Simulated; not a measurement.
{"material": "amorphous Si₈₀C₂₀ at 2.241 g/cm³", "family": "covalent amorphous films", "design": {"base": "Si", "second": "C", "second_percent": 20, "third": null, "third_percent": 0, "fourth": null, "fourth_percent": 0, "packing": 93}, "nominal_atomic_percent": {"C": 20.0, "Si": 80.0}, "method": "One cell of this glass, which learned potentials quenched from the melt and DFT then relaxed. One cell's values scatter about the glass's. Springs hindered gas molecules from forming while it was hot, and where there is Si they also hinder any O from bonding to C or H. The density is an input. So fast a quench leaves far more dangling bonds than a real film has, and the composition may really crystallise or unmix. VASP then calculated the cells in r²SCAN+rVV10 at one k-point, without spin. A cell counts as relaxed if no force is over 0.15 eV/Å. A learned potential proposes how the ions follow a strain or a field, and directions in which it slides are pinned. That can leave one cell's modulus a fifth too high. The moduli are Voigt's averages, an upper bound. Neighbours are counted within 0.4 Å of the sum of their covalent radii but not across four-membered rings, and their means are over the atoms other than hydrogen. The mean bond length averages each kind of bond's median, and leaves out bonds to hydrogen. The formation energy is from the elements' crystals and molecules, whose runs had their own cutoff and k-meshes, with no correction. The electrons' responses are plain r²SCAN's. The spectrum is of independent electrons on a finer mesh, with the empty bands raised by HSE06's shift. The index is at 633 nm, from ε∞ in a finite field, with that spectrum's dispersion. A defect's absorption can pull a cell's index below √ε∞.", "check_against_measurements": {"summary": "Against measurements on deposited films, at their measured densities, this method's mean error, and its root-mean-square error in a change, were: Young's modulus 15% high and 31% (9 cases, and 4 with no value); index 31% high and 76% (10 cases, and 7 with no value); dielectric constant κ 4% low and 23% (13 cases, and 1 with no value). Over amorphous materials of all sorts, they were 1% high and 2% for 50 bond lengths, and 1% high and 13% for 53 coordination numbers. The index did no better than predicting no change. No formation energy or thermal conductivity was compared.", "properties": {"Young's modulus": {"bar": "missed, with an error in a change of 31%, against a bar of 22% and 143% for predicting no change", "least_change_taken_as_resolved": "37%"}, "dielectric constant κ": {"bar": "missed, with an error in a change of 23%, against a bar of 15% and 40% for predicting no change", "least_change_taken_as_resolved": "27%"}, "mean bond length": {"bar": "missed, with an error in a change of 2.7% among films, against a bar of 2% and 22% for predicting no change", "least_change_taken_as_resolved": "4%"}, "mean coordination number": {"bar": "missed, with an error in a change of 13% (15% among films), against a bar of 10% and 69% for predicting no change", "least_change_taken_as_resolved": "17%"}}, "failed": {"refractive index": "an error in a change of 76%, against a bar of 3.5% and 18% for predicting no change"}}, "atoms_in_the_cell": {"C": 20, "Si": 80}, "density_g_per_cm3": 2.241, "youngs_modulus_gpa": 114.177, "mean_coordination": 3.88, "mean_bond_length_angstrom": 2.207, "formation_energy_ev_per_atom": 0.294, "pressure_gpa": -6.017, "bulk_modulus_gpa": 57.655, "shear_modulus_gpa": 48.796, "hse06_gap_between_levels_at_gamma_ev": 0.301, "failures": ["It gave no response to a field. Its gap in r²SCAN is under 0.25 eV, which is too narrow for a finite field."], "structure_from_the_learned_potential": {"cubic_cell_side_angstrom": 12.26, "positions_angstrom": {"C": [[0.069, 7.196, 8.568], [0.667, 2.1, 0.338], [1.106, 11.484, 11.275], [8.132, 2.557, 9.99], [10.809, 2.564, 2.68], [2.307, 4.559, 12.179], [0.353, 0.52, 8.677], [8.55, 1.199, 0.605], [10.297, 2.491, 7.887], [10.19, 3.811, 12.15], [12.156, 4.698, 6.888], [11.172, 12.078, 1.193], [10.729, 1.181, 10.753], [0.198, 3.539, 9.939], [9.96, 5.283, 9.366], [2.782, 11.485, 8.272], [2.792, 1.857, 10.156], [7.661, 3.883, 7.213], [8.883, 0.495, 3.577], [12.235, 6.406, 11.416]], "Si": [[4.015, 4.978, 0.895], [8.717, 6.864, 0.601], [6.382, 3.333, 10.29], [1.375, 0.534, 5.041], [9.424, 3.859, 3.148], [1.708, 3.96, 3.492], [3.331, 7.685, 7.712], [9.561, 6.789, 6.158], [8.728, 4.599, 0.928], [8.524, 10.877, 3.659], [2.239, 9.067, 3.801], [5.733, 7.193, 7.848], [6.083, 4.586, 8.013], [10.384, 7.5, 2.179], [9.807, 11.897, 10.25], [1.042, 4.887, 1.444], [10.6, 10.454, 4.88], [4.221, 10.932, 1.182], [7.965, 0.779, 9.214], [11.722, 2.075, 4.421], [10.467, 10.576, 0.225], [10.1, 0.436, 5.049], [4.951, 0.876, 0.736], [6.429, 9.556, 4.01], [4.082, 4.193, 3.219], [0.554, 5.438, 5.181], [9.272, 6.944, 10.334], [1.923, 10.767, 0.606], [1.494, 1.745, 2.028], [1.874, 8.473, 1.45], [1.604, 3.021, 11.236], [11.61, 3.307, 1.102], [8.533, 8.734, 7.22], [2.699, 2.539, 8.283], [1.073, 4.208, 8.34], [11.63, 7.762, 10.247], [2.116, 9.693, 8.447], [7.313, 2.215, 6.147], [9.161, 1.127, 7.142], [10.926, 3.398, 6.343], [0.384, 8.508, 7.233], [4.23, 10.533, 3.535], [0.575, 10.722, 4.193], [0.477, 9.94, 10.249], [7.791, 2.074, 3.716], [4.64, 11.549, 7.693], [8.839, 4.612, 5.954], [1.788, 6.354, 8.872], [6.718, 10.125, 10.81], [4.387, 3.325, 6.925], [11.46, 11.21, 8.739], [6.944, 1.94, 1.369], [1.909, 0.165, 9.813], [1.88, 7.486, 5.657], [8.301, 11.613, 12.145], [11.054, 5.977, 7.846], [11.544, 1.961, 9.248], [9.883, 0.974, 2.012], [9.079, 9.554, 1.796], [1.92, 6.159, 11.2], [1.695, 0.574, 7.363], [12.051, 0.584, 11.962], [3.75, 0.533, 4.353], [5.109, 1.197, 6.256], [7.07, 8.336, 1.688], [3.779, 1.973, 2.456], [7.499, 8.235, 9.312], [3.618, 7.327, 0.302], [0.075, 6.977, 0.984], [6.32, 9.139, 6.395], [10.626, 6.052, 4.098], [4.648, 1.565, 10.704], [9.354, 2.242, 11.464], [0.505, 11.828, 2.179], [5.35, 9.078, 0.215], [5.867, 12.011, 9.608], [6.387, 4.038, 0.297], [8.991, 3.653, 8.666], [10.663, 9.777, 7.058], [11.196, 4.751, 10.765]]}}, "structure_relaxed_by_dft": {"cubic_cell_side_angstrom": 12.26, "positions_angstrom": {"C": [[0.061, 7.207, 8.575], [0.668, 2.103, 0.363], [1.1, 11.466, 11.284], [8.143, 2.537, 9.983], [10.774, 2.585, 2.719], [2.295, 4.57, 12.185], [0.354, 0.51, 8.686], [8.528, 1.226, 0.603], [10.318, 2.475, 7.9], [10.191, 3.809, 12.171], [12.185, 4.688, 6.905], [11.162, 12.099, 1.214], [10.731, 1.174, 10.763], [0.193, 3.537, 9.964], [9.954, 5.28, 9.372], [2.784, 11.489, 8.254], [2.786, 1.862, 10.177], [7.671, 3.843, 7.134], [8.858, 0.482, 3.582], [12.223, 6.41, 11.424]], "Si": [[4.023, 4.975, 0.883], [8.713, 6.856, 0.595], [6.395, 3.343, 10.282], [1.363, 0.531, 5.06], [9.364, 3.88, 3.201], [1.774, 3.972, 3.489], [3.318, 7.67, 7.702], [9.576, 6.774, 6.207], [8.719, 4.602, 0.945], [8.54, 10.849, 3.644], [2.241, 9.048, 3.792], [5.734, 7.19, 7.847], [6.102, 4.56, 7.991], [10.382, 7.51, 2.172], [9.872, 11.845, 10.273], [1.047, 4.894, 1.476], [10.608, 10.455, 4.878], [4.212, 10.939, 1.159], [7.975, 0.756, 9.231], [11.701, 2.066, 4.443], [10.352, 10.671, 0.247], [10.084, 0.436, 5.056], [4.965, 0.859, 0.711], [6.433, 9.526, 3.956], [4.157, 4.205, 3.149], [0.608, 5.405, 5.189], [9.277, 6.964, 10.336], [1.923, 10.776, 0.623], [1.52, 1.764, 2.044], [1.859, 8.485, 1.448], [1.595, 3.025, 11.255], [11.607, 3.307, 1.132], [8.535, 8.723, 7.211], [2.699, 2.529, 8.295], [1.09, 4.194, 8.365], [11.644, 7.78, 10.261], [2.108, 9.693, 8.422], [7.298, 2.142, 6.164], [9.19, 1.085, 7.173], [10.968, 3.376, 6.357], [0.387, 8.512, 7.228], [4.229, 10.533, 3.515], [0.584, 10.717, 4.185], [0.523, 9.916, 10.236], [7.727, 2.036, 3.721], [4.648, 11.588, 7.676], [8.919, 4.564, 5.893], [1.789, 6.35, 8.89], [6.666, 10.149, 10.806], [4.344, 3.355, 6.927], [11.505, 11.187, 8.732], [6.907, 1.962, 1.355], [1.91, 0.169, 9.827], [1.876, 7.48, 5.648], [8.239, 11.685, 12.135], [11.077, 5.968, 7.865], [11.56, 1.959, 9.266], [9.863, 0.988, 2.027], [9.055, 9.523, 1.782], [1.911, 6.17, 11.201], [1.697, 0.588, 7.361], [12.052, 0.599, 11.978], [3.751, 0.546, 4.327], [5.077, 1.216, 6.25], [7.043, 8.338, 1.599], [3.798, 1.977, 2.419], [7.517, 8.244, 9.313], [3.588, 7.332, 0.28], [0.075, 6.968, 0.997], [6.329, 9.109, 6.351], [10.618, 6.115, 4.129], [4.652, 1.584, 10.697], [9.364, 2.253, 11.47], [0.526, 11.857, 2.184], [5.285, 9.083, 0.176], [5.85, 12.038, 9.6], [6.397, 4.053, 0.302], [9.005, 3.641, 8.656], [10.675, 9.771, 7.045], [11.2, 4.748, 10.783]]}}, "run_times": ["melt and quenches on learned NEPs in LAMMPS, and an anneal on PET-MAD-S 1.6, 6 runs (100 atoms): 3,184 to 3,440 s each on 4 vCPUs (AMD EPYC).", "r²SCAN+rVV10 relaxation in VASP, 6 runs (100 atoms): 458 to 1,112 s each on 16 vCPUs (AMD EPYC).", "r²SCAN response to a field in VASP, with no result, 3 runs: 56 to 92 s each on 16 vCPUs (AMD EPYC).", "r²SCAN+rVV10 elastic constants in VASP, 6 runs (100 atoms): 576 to 1,524 s each on 16 vCPUs (AMD EPYC, Intel Xeon).", "HSE06 levels in VASP, 4 runs (100 atoms): 108 to 175 s each on 16 vCPUs (AMD EPYC, Intel Xeon).", "r²SCAN optical spectrum in VASP, 4 runs (100 atoms): 333 to 805 s each on 16 vCPUs (AMD EPYC, Intel Xeon).", "r²SCAN response to a field in VASP (100 atoms): 1,235 s on 16 vCPUs (AMD EPYC).", "r²SCAN+rVV10 force constants in VASP (100 atoms): 326 s on 16 vCPUs (AMD EPYC)."]}